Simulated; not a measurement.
{"formula": "CaNb3O8", "space_group": "Cm", "property": "infrared spectrum", "method": {"name": "PBEsol+U (U = 3.5 eV on Nb), from the harmonic vibrations at Γ and the Born charges", "program": "dft", "known_error": "In our tests of r²SCAN on 200 measured infrared and Raman lines of 41 crystals, half of the frequencies were within 1.6% and nine in ten within 7%, soft ones worst, but no intensity was compared with a measurement; none of those tests was on a magnet or was in PBEsol+U."}, "notes": ["By symmetry, the optical modes are 22A′ + 11A″, seen in both Raman and infrared spectra.", "Only a few kinds of bond are examined in naming a mode's motion, so it may also stretch others.", "The lines are at their harmonic, transverse frequencies. Stability away from Γ wasn't calculated. Intensities are areas, averaged over directions and for a mole of the formula as it's written. A relative one has the largest as 100. Brackets give the direction of the field that is absorbed. Only the main shares of the kinetic energy are given.", "HSE06, or a U, can also open a gap in a crystal that is really a metal, and an insulator's response then doesn't apply to it.", "The remaining notes are on the crystal's structure and ground state.", "Without a U, r²SCAN can turn an insulating oxide or halide with moments into a metal.", "r²SCAN can give a metal moments that are too large, or that the real one lacks, and can choose the wrong order."], "caution": "Some of these results are doubtful; see the notes after them.", "values": {"infrared_active_lines": 33, "strongest_line_cm-1": 424, "its_intensity_km_per_mol": 2420, "total_intensity_km_per_mol": 17380, "highest_polar_longitudinal_frequency_cm-1": 970, "lines": [{"frequency_cm-1": 50, "symmetry": "A″ (∥ b)", "relative_intensity": 23, "raman_active": true, "kinetic_energy": "Nb 95%"}, {"frequency_cm-1": 110, "symmetry": "A″ (∥ b)", "relative_intensity": 39, "raman_active": true, "kinetic_energy": "Nb 55%, O 30%, Ca 15%"}, {"frequency_cm-1": 116, "symmetry": "A′ (⊥ b)", "relative_intensity": 0, "raman_active": true, "kinetic_energy": "Nb 70%, O 26%"}, {"frequency_cm-1": 137, "symmetry": "A″ (∥ b)", "relative_intensity": 0, "raman_active": true, "kinetic_energy": "O 84%"}, {"frequency_cm-1": 139, "symmetry": "A′ (⊥ b)", "relative_intensity": 5, "raman_active": true, "kinetic_energy": "O 71%, Ca 18%"}, {"frequency_cm-1": 145, "symmetry": "A′ (⊥ b)", "relative_intensity": 1, "raman_active": true, "kinetic_energy": "Nb 55%, O 27%, Ca 19%"}, {"frequency_cm-1": 172, "symmetry": "A″ (∥ b)", "relative_intensity": 2, "raman_active": true, "kinetic_energy": "Nb 44%, O 34%, Ca 21%"}, {"frequency_cm-1": 196, "symmetry": "A′ (⊥ b)", "relative_intensity": 12, "raman_active": true, "kinetic_energy": "O 70%, Nb 30%"}, {"frequency_cm-1": 214, "symmetry": "A″ (∥ b)", "relative_intensity": 7, "raman_active": true, "kinetic_energy": "O 69%, Ca 29%"}, {"frequency_cm-1": 233, "symmetry": "A′ (⊥ b)", "relative_intensity": 27, "raman_active": true, "kinetic_energy": "O 76%, Nb 23%"}, {"frequency_cm-1": 236, "symmetry": "A″ (∥ b)", "relative_intensity": 26, "raman_active": true, "kinetic_energy": "O 85%"}, {"frequency_cm-1": 252, "symmetry": "A″ (∥ b)", "relative_intensity": 4, "raman_active": true, "kinetic_energy": "O 97%"}, {"frequency_cm-1": 258, "symmetry": "A′ (⊥ b)", "relative_intensity": 3, "raman_active": true, "kinetic_energy": "O 52%, Nb 45%"}, {"frequency_cm-1": 270, "symmetry": "A′ (⊥ b)", "relative_intensity": 21, "raman_active": true, "kinetic_energy": "O 54%, Ca 41%"}, {"frequency_cm-1": 281, "symmetry": "A′ (⊥ b)", "relative_intensity": 24, "raman_active": true, "kinetic_energy": "O 62%, Ca 24%"}, {"frequency_cm-1": 307, "symmetry": "A′ (⊥ b)", "relative_intensity": 17, "raman_active": true, "kinetic_energy": "O 42%, Ca 36%, Nb 21%"}, {"frequency_cm-1": 324, "symmetry": "A′ (⊥ b)", "relative_intensity": 4, "raman_active": true, "kinetic_energy": "Nb 48%, O 45%"}, {"frequency_cm-1": 346, "symmetry": "A′ (⊥ b)", "relative_intensity": 2, "raman_active": true, "kinetic_energy": "O 80%, Nb 16%"}, {"frequency_cm-1": 371, "symmetry": "A′ (⊥ b)", "relative_intensity": 10, "raman_active": true, "kinetic_energy": "O 60%, Nb 27%"}, {"frequency_cm-1": 391, "symmetry": "A′ (⊥ b)", "relative_intensity": 28, "raman_active": true, "kinetic_energy": "O 64%, Nb 30%"}, {"frequency_cm-1": 417, "symmetry": "A′ (⊥ b)", "relative_intensity": 13, "raman_active": true, "kinetic_energy": "O 84%"}, {"frequency_cm-1": 424, "symmetry": "A″ (∥ b)", "relative_intensity": 100, "raman_active": true, "kinetic_energy": "O 87%", "motion": "stretches Nb–O"}, {"frequency_cm-1": 444, "symmetry": "A′ (⊥ b)", "relative_intensity": 85, "raman_active": true, "kinetic_energy": "O 78%, Nb 20%"}, {"frequency_cm-1": 465, "symmetry": "A′ (⊥ b)", "relative_intensity": 3, "raman_active": true, "kinetic_energy": "O 98%"}, {"frequency_cm-1": 472, "symmetry": "A″ (∥ b)", "relative_intensity": 67, "raman_active": true, "kinetic_energy": "O 89%", "motion": "stretches Nb–O"}, {"frequency_cm-1": 483, "symmetry": "A′ (⊥ b)", "relative_intensity": 14, "raman_active": true, "kinetic_energy": "O 91%"}, {"frequency_cm-1": 520, "symmetry": "A′ (⊥ b)", "relative_intensity": 37, "raman_active": true, "kinetic_energy": "O 90%", "motion": "stretches Nb–O"}, {"frequency_cm-1": 544, "symmetry": "A″ (∥ b)", "relative_intensity": 8, "raman_active": true, "kinetic_energy": "O 93%", "motion": "stretches Nb–O"}, {"frequency_cm-1": 606, "symmetry": "A″ (∥ b)", "relative_intensity": 0, "raman_active": true, "kinetic_energy": "O 98%", "motion": "stretches Nb–O"}, {"frequency_cm-1": 681, "symmetry": "A′ (⊥ b)", "relative_intensity": 20, "raman_active": true, "kinetic_energy": "O 91%", "motion": "stretches Nb–O"}, {"frequency_cm-1": 709, "symmetry": "A′ (⊥ b)", "relative_intensity": 64, "raman_active": true, "kinetic_energy": "O 95%", "motion": "stretches Nb–O"}, {"frequency_cm-1": 791, "symmetry": "A′ (⊥ b)", "relative_intensity": 15, "raman_active": true, "kinetic_energy": "O 97%", "motion": "stretches Nb–O"}, {"frequency_cm-1": 909, "symmetry": "A′ (⊥ b)", "relative_intensity": 37, "raman_active": true, "kinetic_energy": "O 90%", "motion": "stretches Nb–O"}]}, "structure": {"cell": {"a": 13.183, "b": 3.917, "c": 6.931, "beta": 105.27}, "sites": [["Ca", "2a", 0, 0, 0], ["Nb", "2a", 0.0973, 0, 0.5838], ["Nb", "2a", 0.2967, 0, 0.0075], ["Nb", "2a", 0.3896, 0, 0.5821], ["O", "2a", 0.0719, 0, 0.3218], ["O", "2a", 0.1514, 0, 0.914], ["O", "2a", 0.2503, 0, 0.6389], ["O", "2a", 0.3388, 0, 0.2988], ["O", "2a", 0.4255, 0, 0.9027], ["O", "2a", 0.5555, 0, 0.6101], ["O", "2a", 0.8161, 0, 0.0097], ["O", "2a", 0.937, 0, 0.62]], "relaxed_in": "r²SCAN", "starting_structure": "a calculated one from the Alexandria database"}, "ground_state": {"method": "r²SCAN", "program": "dft", "energy_above_hull_meV_per_atom": 97, "magnetic_order": "ferromagnetic", "kind_of_order_is_decided_in_this_method": false}, "notes_on_the_results": {"notes": ["For one entry of the Born tensor of the site O3, PBEsol+U, on its own structure, gives −3.16 e and HSE06 gives 0.98 e. So large a difference is rare in our runs, and either calculation's Born charges may be far off, as may any figure that rests on them.", "In r²SCAN the gap is under 0.3 eV, so the crystal was relaxed again in PBEsol+U, with a U of 3.5 eV on Nb. These results are for that crystal, and the structure that is given is the one from which it began. The new cell is 0.4% smaller, and its gap on the k-mesh is 1.21 eV.", "The second strongest line, at 444 cm⁻¹, is 85% as strong as the strongest, so a small error could make them change places.", "The Born charges, as means over directions and each element's atoms, are 2.66 for Ca, 5.87 for Nb and −2.53 for O. A line's dipole needn't follow from the mean Born charges, since their principal values run from 2.08 to 3.16 for Ca, from 4.38 to 8.58 for Nb and from −6.60 to −0.75 for O.", "The crystal has no gap in r²SCAN, and a separate run found one of 0.60 eV in HSE06.", "The remaining notes are on the crystal's structure and ground state.", "The magnetic order is undecided, since the lowest states are too close to rank with confidence.", "The gap depends on the order: in r²SCAN and on the same k-points, another state, with opposed spins and no net moment, has a gap of 0.26 eV."]}, "run_times": {"this_property": ["PBEsol+U single point, 5 runs (12 atoms, spin-polarised): from 9 s (36 k-points, light settings) to 43 s (240 k-points) on 4 vCPUs (AMD EPYC), summing to 97 s.", "PBEsol+U search for the lowest filling of the orbitals, 2 runs (12 atoms, 16 k-points, spin-polarised, light settings): 7 to 29 s each on 4 vCPUs (AMD EPYC).", "PBEsol+U relaxation (12 atoms, 120 k-points, spin-polarised, 8 steps): 19 s on 16 vCPUs (AMD EPYC).", "PBEsol+U single point with band energies, 2 runs (12 atoms, 240 k-points, spin-polarised): 15 s (bands at 27 k-points) and 18 s (bands at 89 k-points) on 16 vCPUs (AMD EPYC).", "PBEsol+U DFPT Γ-point phonons, permittivity and Born charges with their ground state (12 atoms, 128 k-points, further k-points of its own for the field's response, spin-polarised): 94 s on 16 vCPUs (AMD EPYC).", "PBEsol+U DFPT Γ-point phonons with their ground state (12 atoms, 540 k-points, spin-polarised): 4.8 min on 16 vCPUs (AMD EPYC).", "Together these used 2.1 vCPU-hours."]}}